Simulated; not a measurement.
{"formula": "Zn3BeSe4", "space_group": "I-42m", "property": "point defect", "of": {"defect": "Zn on Se's site"}, "method": {"name": "HSE06 supercell at one k-point, with the atoms held where r²SCAN left them after a search in PBEsol, and corrected for its size", "program": "VASP 6.6.1, with our DFT code for the band gap and the permittivities, and pydefect 0.10.1 for the correction"}, "notes": ["Charges from +2 to −4 were calculated, in a supercell of 48 atoms whose images lie 10.4 Å apart. There, at one mean-value k-point, away from Γ, VASP relaxed 22 defect structures with PBEsol, and then, with r²SCAN, the best at each charge that the defect held. A relaxation stops, often at its first step in the second functional, once it is predicted to gain under 4 meV more in the first or 8 meV in the second, and that gain is counted. One that runs out of steps may have up to 50 meV left. The size correction (after Kumagai and Oba) uses a static permittivity of 9.0 to 9.1 by axis.", "Only the nearest neighbours are listed, so longer bonds may be left out.", "The remaining notes are on the crystal's structure and ground state.", "The gap in r²SCAN is typically 20 to 30% too narrow, by our tests."], "caution": "Some of these results are doubtful; see the notes after them.", "values": {"host_band_gap_eV": 2.98, "stable_charges": [2, 1, 0, -1], "transition_levels": [{"charges": "+2/+1", "above_valence_band_eV": 1.51, "below_conduction_band_eV": 1.47}, {"charges": "+1/0", "above_valence_band_eV": 1.71, "below_conduction_band_eV": 1.27}, {"charges": "0/-1", "above_valence_band_eV": 2.31, "below_conduction_band_eV": 0.67}]}, "structure": {"cell": {"a": 5.542, "c": 11.049}, "sites": [["Zn", "2a", 0, 0, 0], ["Zn", "4d", 0, 0.5, 0.25], ["Be", "2b", 0, 0, 0.5], ["Se", "8i", 0.2342, 0.2342, 0.3815]], "relaxed_in": "r²SCAN", "starting_structure": "a calculated one from the Alexandria database"}, "ground_state": {"method": "r²SCAN", "program": "our DFT code", "energy_above_hull_meV_per_atom": 10, "magnetic_order": "none"}, "notes_on_the_results": {"notes": ["VASP then ran HSE06 on five of the defect's structures and on the perfect cell, with the atoms held. Those are the states that were stable in r²SCAN or might become so, and the hybrid hasn't tested any other charge. The valence-band top is the perfect cell's highest level, moved by r²SCAN's step from its k-point to the true top, and the gap of 3.0 eV is HSE06's by our DFT code.", "As the Fermi level rises through the gap, the defect's charge goes from +2 to +1, then 0, then −1. (+2/+1) lies 1.51 eV above the valence-band top and 1.47 eV below the conduction-band bottom. (+1/0) lies 1.71 eV above the valence-band top and 1.27 eV below the conduction-band bottom. (0/−1) lies 2.31 eV above the valence-band top and 0.67 eV below the conduction-band bottom.", "Counting from the valence-band top, the study from r²SCAN's energies, in the same gap, has (+2/+1) at 1.32 eV; (+1/0) at 1.57 eV; (0/−1) at 2.18 eV; (−1/−2) at 2.91 eV.", "At a charge of −1, with one unpaired electron and 71% of the atoms' spin on two Zn and one Be, it has 1 Be at 2.24 Å and 3 Zn at 2.36 to 2.49 Å, where Se had 1 Be at 2.25 Å and 3 Zn at 2.45 Å, and lies 0.4 Å off the site, and 2 Zn atoms have moved 0.7 to 0.8 Å off their sites. At a charge of 0, it has 1 Be at 2.33 Å and 3 Zn at 2.48 to 2.51 Å, where Se had 1 Be at 2.25 Å and 3 Zn at 2.45 Å, and lies 0.3 Å off the site, and 2 Zn atoms have moved 0.7 Å off their sites. At a charge of +1, with one unpaired electron and 70% of the atoms' spin on two Zn and one Be, it has 1 Be at 2.38 Å and 3 Zn at 2.48 to 2.84 Å, where Se had 1 Be at 2.25 Å and 3 Zn at 2.45 Å. At a charge of +2, it has 1 Be at 2.70 Å and 3 Zn at 2.78 to 2.89 Å, where Se had 1 Be at 2.25 Å and 3 Zn at 2.45 Å.", "The charge +1 is stable by only 0.10 eV, which is within this method's error, so it may not be stable at all. HSE06 often makes so wide a gap too narrow, by a few tenths of an eV or, in the widest, by over 2 eV, so levels may lie further from one edge or both than is given, and one just inside the true gap may be missed."], "on_the_method": {"known_error": "This sort of defect wasn't checked systematically, but donors' levels deeper than 0.1 eV were 0.3 eV from measured ones on average, and anion vacancies' 0.5 eV."}}, "run_times": {"this_property": ["Our DFT code, r²SCAN single point (8 atoms, 75 k-points): 7 s on 4 vCPUs (AMD EPYC).", "Our DFT code, HSE06 single point (8 atoms, 75 k-points): 23 s on 16 vCPUs (AMD EPYC).", "Our DFT code, r²SCAN single point with band energies (8 atoms, 147 k-points, bands at 4 k-points): 8 s on 4 vCPUs (AMD EPYC).", "Our DFT code, r²SCAN DFPT Γ-point phonons, permittivity and Born charges with their ground state (8 atoms, 5×5×5 k-mesh, further k-points of its own for the field's response): 26 s on 16 vCPUs (AMD EPYC).", "pydefect, finite-size charge corrections, 29 runs: 2 to 3 s each on 4 vCPUs (AMD EPYC), summing to 61 s.", "Its runs, timed or not, include those on the perfect crystal, and the semilocal search for the defect's structures."]}}